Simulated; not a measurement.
{"title": "an adsorbed ReF₃ taking F from the terrace, and leaving as ReF₄, on Re(0001) with 9 F on the cell's terrace", "sort": "a metal adatom's uptake of a ligand, and its desorption", "process": "chemical etching, by neutral molecules or atoms in a vacuum, with no ions, light or solvent", "equation": "*ReF₃ + *F → ReF₄(g)", "notation": "A star marks an atom or group that is bound to the metal, and (g) one molecule in the gas. The adatom is written with every ligand that touches it, whether or not that also touches the terrace.", "surface": "Re(0001), with one Re adatom as *ReF₃, and 9 further F on the terrace in each cell (8.6 per nm²). A learned potential relaxed 240 arrangements, and DFT 3 of the lowest that have just those ligands on the adatom, a further F near it and a whole terrace. The lowest that kept those ligands and the terrace in DFT began the search for paths. But the energies count from a form that r²SCAN+rVV10 puts about 0.17 eV lower. It came from a later check, which compared the minima that DFT had already met with any new ones that a learned potential proposed and DFT relaxed, with the further F at any distance. Another may be lower still.", "series": [{"series": "A metal's adatom takes a ligand from the terrace and desorbs (the element that it takes: F; the atoms of that element that it already has: 3; its other ligands, which are O atoms: 0; the atoms of that element on the cell's terrace: 9)", "what_changes": "the metal and its face", "here": "Re on Re(0001)"}, {"series": "A metal's adatom takes a ligand from the terrace and desorbs (the metal and its face: Re on Re(0001); the element that it takes: F; its other ligands, which are O atoms: 0; the atoms of that element on the cell's terrace: 9)", "what_changes": "the atoms of that element that it already has", "here": 3}, {"series": "A metal's adatom takes a ligand from the terrace and desorbs (the metal and its face: Re on Re(0001); the element that it takes: F; the atoms of that element that it already has: 3; its other ligands, which are O atoms: 0)", "what_changes": "the atoms of that element on the cell's terrace", "here": 9}], "method": {"slab": "The slab was cut from the bulk crystal, with 4 atomic layers. The lowest 2 are held at the bulk's places. For this record DFT relaxed all but the 32 held atoms of the slab's 77 (Re₆₅F₁₂), in a periodic cell of 11.01 by 11.01 Å at 120° (1.05 nm²) that is 22.5 Å high.", "dft": "Plane-wave PAW DFT, with a cutoff of 570 eV (around which the plane waves fade out), a 3×3 mesh of k-points centred on Γ, Gaussian smearing of 0.2 eV and a dipole correction. Each gas is one molecule in a box, at the same cutoff. Structures were converged on r²SCAN+rVV10's own forces, to 0.03 eV/Å unless a doubt says otherwise, by our optimiser, in which a learned potential only chooses the next point. Each energy is then a single point with a search for lower electronic states, magnetic ones included. The values in rev-vdW-DF2 and RPBE are such single points on r²SCAN+rVV10's structures, and not those methods' own minima or saddles. RPBE has no dispersion term, so can put a state that dispersion binds, as it does a large adsorbed molecule, far too high.", "search": "Paths were searched with the potential PET-MAD (PET-MAD-S 1.6, learned from r²SCAN without spin), with D3(BJ) added. From 6 choices of reacting atoms it relaxed 380 poses with the bonds half made, tried to climb from 50 of them to saddles, and drove the bonds from 40 other starts, and found 49 paths, repeats included. The choices were of these sorts: with F pulled along the terrace; with F pulled off the terrace. 5 of the lowest paths were then tried in DFT. The record gives the lowest, preferring those without side reactions. Each saddle has a negative curvature in DFT, and was followed down on both sides. A lower path, or another reaction altogether, may exist. Beside those counts, a second search from 69 new starts, with another learned potential, offered DFT two further paths. A further search with the first potential set a terrace's F down all around the group, and pulled it in from 8 places where it came to rest. That gave no path, or none that looked clearly better, for DFT to follow. The path leaves out a move of over 1 Å on the terrace. So a learned potential tried 255 hops, turns and uptakes, in search of a whole route, with any minima that the terrace's symmetry or an exchange of like atoms relates taken as one. DFT sized 2 routes, by a few steps of relaxation at new minima, and across the proposed modes of new saddles.", "zero_point_terms": "They are harmonic, from the vibrations of 9 atoms at and around the reacting bonds, with all the others held."}, "known_errors": ["This sort of step hasn't been checked against measurements. In a related check of 14 measured bonds of H, O, Cl and I atoms to metals, r²SCAN+rVV10 overbound by a mean 12% (28% in the four with a halogen), where RPBE erred by 5%.", "In 25 such steps whose site and path were searched again, from other seeds and harder, the barrier moved by a mean 0.09 eV (16%). It fell by 0.1 to 0.2 eV in four, and rose by 0.1 to 0.5 eV in six. ", "Energies are electronic ones, extrapolated to no smearing, with no zero-point, thermal or entropy terms and no spin–orbit coupling. They hold for this slab and coverage, and the slab's size wasn't varied for this case.", "The adatom stands for one that a step edge, an ion or earlier etching has supplied, and the cost of making it isn't included. Real metals often etch through a thicker reacted layer, or as dimers and trimers, which weren't calculated."], "doubts": ["The leaving molecule has an open shell, for which semilocal DFT without spin–orbit coupling is less sure. That bears only on the energies to the gas."], "reacting_bonds": {"mechanism_searched": "The adatom binds one more F, which may also stay bound to the terrace. The path ends at the adsorbed ReF₄, if that has a minimum, and the desorption is then given only as an energy.", "bonds_to_form": ["Re65–F69"], "bonds_free_to_break_or_stay": ["Re63–F69"]}, "outcome": "One saddle was found on the path. The step's largest rise is from the surface before the step to the products apart. The barrier counts from before a move of 1.0 Å to the path's start, whose own saddle wasn't located. At the path's end the new ligand is on 1 terrace atom.", "values": [{"quantity": "barrier", "definition": "The energy of the saddle less that of the surface before the step. The path itself starts 0.21 eV above the latter, and no saddle between those two was converged.", "eV": {"rev-vdW-DF2": 0.38, "RPBE": 0.21}, "zero_point_term_to_add_eV": {"r²SCAN+rVV10": -0.01}}, {"quantity": "reverse barrier", "definition": "The energy of the saddle less that of the path's end.", "eV": {"r²SCAN+rVV10": 0.63, "RPBE": 0.77}, "zero_point_term_to_add_eV": {"r²SCAN+rVV10": -0.03}}, {"quantity": "largest rise", "definition": "Each method's own largest rise from one state to a later one, between the reactants and the products, among the states that it calculated. In r²SCAN+rVV10 it's from the surface before the step to the products apart.", "eV": {"r²SCAN+rVV10": 3.39, "rev-vdW-DF2": 3.71, "RPBE": 2.73}, "agreement": "The slab's 2 methods with dispersion span 0.32 eV, or 9% of r²SCAN+rVV10's value.", "zero_point_term_to_add_eV": {"r²SCAN+rVV10": -0.01}}, {"quantity": "reaction energy", "definition": "The energy of the products apart less that of the surface before the step. It's negative where the step releases energy. The surface after is the lowest of 4 relaxed forms.", "eV": {"r²SCAN+rVV10": 3.39, "rev-vdW-DF2": 3.53, "RPBE": 2.17}, "agreement": "The slab's 2 methods with dispersion agree on the sign, and span 0.14 eV, or 4% of r²SCAN+rVV10's value. RPBE, without dispersion, has the same sign as r²SCAN+rVV10.", "zero_point_term_to_add_eV": {"r²SCAN+rVV10": -0.01}}, {"quantity": "reaction energy before anything leaves", "definition": "The energy of the path's end less that of the surface before the step. The path's end may not be the adsorbed product's lowest form.", "eV": {"r²SCAN+rVV10": 0.04}, "zero_point_term_to_add_eV": {"r²SCAN+rVV10": 0.02}}, {"quantity": "desorption energy of what leaves", "definition": "The energy of the products apart less that of the path's end. It includes the surface's relaxation afterwards, and no barrier to it was searched for. The path's end may not be the adsorbed product's lowest form.", "eV": {"r²SCAN+rVV10": 3.35, "rev-vdW-DF2": 3.71, "RPBE": 2.73}, "agreement": "The slab's 2 methods with dispersion agree on the sign, and span 0.36 eV, or 11% of r²SCAN+rVV10's value. RPBE, without dispersion, has the same sign as r²SCAN+rVV10.", "zero_point_term_to_add_eV": {"r²SCAN+rVV10": -0.03}}, {"quantity": "reaction energy to the lowest adsorbed product found", "definition": "The energy of the lowest adsorbed product found, less that of the surface before the step. It came from a later check, which compared the minima that DFT had already met with any new ones that a learned potential proposed and DFT relaxed. No path to it is given.", "eV": {"r²SCAN+rVV10": -0.26}}, {"quantity": "desorption energy from the lowest adsorbed product found", "definition": "The energy of the products apart less that of this adsorbed product. No barrier to it was searched for. r²SCAN+rVV10 chose that product, and in rev-vdW-DF2 and RPBE the path's end is lower.", "eV": {"r²SCAN+rVV10": 3.66}}], "rate_constants": {"about": "log₁₀ of rates in s⁻¹ over one saddle at one site, by harmonic transition-state theory. Each takes its method's energies, and r²SCAN+rVV10's quantum vibrations of the atoms that the zero-point terms cover, with those under 50 cm⁻¹ raised to that. The spread is that of the methods with dispersion. It isn't the whole error, since tunnelling, other paths, anharmonic motion and the other atoms' entropy are left out. None is given where a barrier is too low for the theory, or from a molecule that the method binds by under 3kT. They haven't been checked against measurements, and aren't rates of growth or etching.", "tables": [{"of": "From the surface before the step over the saddle. The products lie above this saddle, so the whole step can be far slower.", "rates": [{"celsius": 25, "log10_per_second": {"r²SCAN+rVV10": 1.7, "rev-vdW-DF2": 6.4, "RPBE": 9.3}, "spread_in_decades": 4.7}, {"celsius": 250, "log10_per_second": {"r²SCAN+rVV10": 6.5, "rev-vdW-DF2": 9.2, "RPBE": 10.9}, "spread_in_decades": 2.7}, {"celsius": 600, "log10_per_second": {"r²SCAN+rVV10": 9.1, "rev-vdW-DF2": 10.7, "RPBE": 11.7}, "spread_in_decades": 1.6}]}, {"of": "Backwards from the path's end over the saddle.", "rates": [{"celsius": 25, "log10_per_second": {"r²SCAN+rVV10": 2.5, "rev-vdW-DF2": 3.5, "RPBE": 0.1}, "spread_in_decades": 1.0}, {"celsius": 250, "log10_per_second": {"r²SCAN+rVV10": 6.9, "rev-vdW-DF2": 7.5, "RPBE": 5.6}, "spread_in_decades": 0.6}, {"celsius": 600, "log10_per_second": {"r²SCAN+rVV10": 9.3, "rev-vdW-DF2": 9.7, "RPBE": 8.5}, "spread_in_decades": 0.4}]}]}, "notes": ["In the surface after the step the other adsorbed F atoms are in the lowest arrangement that was relaxed for this record, so the energies to the gas include their rearranging.", "In rev-vdW-DF2 the atoms' moments differ much from r²SCAN+rVV10's in the saddle."], "states": {"about": "All of these are r²SCAN+rVV10's, unless a key names another method. An atom's number is its place in the cell, and a bonded neighbour is any atom within about 1.3 times the sum of the covalent radii, which at a saddle can be a mere contact. Energies count from the surface before the step, with any arriving gas far away. An imaginary wavenumber is from DFT's curvature along a direction that the optimiser's model gave, so its size is a lower limit. Atoms' moments are Hirshfeld's. Where a molecule has no bound empty level, its LUMO is a state of its box. A d band's centre is taken from 10 eV below the Fermi level to 5 eV above. The dipole is the whole cell's, and is positive where its positive end is on top.", "in_order": [{"state": "the surface before the step", "is": "a minimum", "energy_eV": 0.0, "lengths_Å": {"Re65–F69": 4.39, "Re63–F69": 2.29}, "bonded_neighbours_Å": {"Re63": "F75 2.19, F69 2.29, 9 Re at 2.57 to 2.88", "Re65": "F66 1.88, F67 1.99, F68 2.00, Re59 2.44, Re55 2.44, Re54 2.98, Re60 3.05", "F69": "Re62 2.16, Re58 2.27, Re63 2.29"}, "bader_charges_e": {"Re63": 0.36, "Re65": 1.23}, "moments_muB": {"cell": 0.53, "Re63": 0.0, "Re65": 0.51, "F69": 0.0}, "work_function_eV": 6.47, "d_band_centres_from_the_fermi_level_eV": {"Re63": -1.03, "Re65": -0.79}, "dipole_e_Å": -0.69}, {"state": "the path's start", "is": "a minimum", "energy_eV": 0.21, "lengths_Å": {"Re65–F69": 3.44, "Re63–F69": 2.18}, "other_bonds_since_the_reactants": "Re50–F77, Re51–F77, Re62–F69 and Re62–F72 parted"}, {"state": "the saddle", "is": "a saddle", "lengths_Å": {"Re65–F69": 2.28, "Re63–F69": 2.91}, "angles_deg": {"Re63–F69–Re65": 129}, "imaginary_wavenumber_per_cm": 146, "bonded_neighbours_Å": {"Re63": "F75 2.19, 9 Re at 2.59 to 2.86", "F69": "Re59 2.13, Re65 2.28"}, "bader_charges_e": {"Re63": 0.27, "Re65": 1.48, "F69": -0.67}, "moments_muB": {"cell": 0.87, "Re63": 0.0, "Re65": 0.78, "F69": 0.04}, "work_function_eV": 6.79, "dipole_e_Å": -0.89, "other_bonds_since_the_reactants": "Re59–F69 formed, and Re50–F77, Re51–F77, Re58–F69, Re62–F69 and Re62–F72 parted"}, {"state": "the path's end", "is": "a minimum", "energy_eV": 0.04, "lengths_Å": {"Re65–F69": 1.99, "Re63–F69": 3.44}, "bonded_neighbours_Å": {"Re63": "F75 2.19, 9 Re at 2.60 to 2.88", "Re65": "F67 1.85, F66 1.86, F69 1.99, F68 2.00, Re55 2.41, Re54 2.94, Re59 2.96", "F69": "Re65 1.99, Re59 2.17"}, "bader_charges_e": {"Re63": 0.24, "Re65": 1.73}, "moments_muB": {"cell": 0.95, "Re63": 0.0, "Re65": 0.82, "F69": 0.04}, "work_function_eV": 6.37, "dipole_e_Å": -0.64, "other_bonds_since_the_reactants": "Re59–F69 formed, and Re50–F77, Re51–F77, Re58–F69, Re59–Re65, Re60–Re65, Re60–F67, Re62–F69 and Re62–F72 parted"}, {"state": "the surface after the step", "is": "a minimum", "bonded_neighbours_Å": {"Re63": "F71 2.23, 9 Re at 2.60 to 2.88"}, "work_function_eV": 5.05, "dipole_e_Å": 0.16}, {"state": "the leaving gas", "is": "a molecule of ReF₄", "lengths_Å": {"Re65–F69": 1.85}, "bonded_neighbours_Å": {"Re65": "F67 1.85, F68 1.85, F66 1.85, F69 1.85", "F69": "Re65 1.85"}, "bader_charges_e": {"Re65": 2.41, "F69": -0.6}, "moments_muB": {"molecule": 3.0, "Re65": 2.56, "F66": 0.11, "F67": 0.11, "F68": 0.11}, "homo_lumo_gap_eV": {"r²SCAN+rVV10": 1.59}}]}, "structures": {"about": "Positions in Å of the reacting groups and the atoms that hold them, with the vacuum along +z. The minima and saddles are r²SCAN+rVV10's. The slab is periodic in its plane, so two bonded atoms may be printed a cell apart.", "the path's start": "Re54 2.75 3.24 12.67; Re55 1.21 5.56 12.61; Re58 5.53 3.28 12.65; Re59 4.22 5.59 12.57; Re60 2.74 7.89 12.58; Re63 6.81 5.51 12.65; Re65 2.69 5.51 14.51; F66 2.60 5.58 16.38; F67 2.72 7.47 14.75; F68 2.75 3.54 14.82; F69 5.97 4.48 14.37", "the saddle": "Re54 2.74 3.22 12.66; Re55 1.24 5.55 12.62; Re58 5.52 3.22 12.57; Re59 4.29 5.53 12.62; Re60 2.77 7.86 12.57; Re63 6.88 5.56 12.55; Re65 2.64 5.47 14.54; F66 2.19 5.56 16.36; F67 2.75 7.43 14.75; F68 2.70 3.48 14.81; F69 4.89 5.12 14.62", "the path's end": "Re54 2.78 3.17 12.64; Re55 1.32 5.59 12.65; Re58 5.52 3.22 12.56; Re59 4.19 5.55 12.62; Re60 2.75 7.94 12.51; Re63 6.84 5.54 12.57; Re65 2.26 5.09 14.81; F66 0.77 4.46 15.74; F67 2.15 6.71 15.70; F68 2.76 3.15 14.79; F69 4.21 5.47 14.78"}, "run_times": ["search for an adatom's site with the learned potential PET-MAD and D3(BJ), 2 runs (77 atoms): 820 to 927 s each on 16 vCPUs (AMD EPYC).", "r²SCAN+rVV10 relaxation, with the learned potential PET-MAD choosing the steps, 14 runs (72 to 77 atoms): 187 to 2,797 s each on 16 vCPUs (AMD EPYC, AMD EPYC 9755, Intel Xeon).", "r²SCAN+rVV10 single point, with a search for lower electronic states, 16 runs (72 to 77 atoms): 455 to 2,637 s each on 16 vCPUs (AMD EPYC, AMD EPYC 9755, Intel Xeon).", "r²SCAN+rVV10 relaxations of a molecule in the DFT code, from several shapes and spins (5 atoms): 2,884 s on 8 vCPUs (Intel Xeon).", "starts for a second search with the learned potential PET-MAD and D3(BJ), 2 runs (77 atoms): 301 to 303 s each on 8 vCPUs (AMD EPYC).", "searches for saddles and their ends with a learned potential, and not DFT, 7 runs (77 atoms): 10 to 80 s each on one shared H100.", "single points on a second search's paths with the learned potential PET-MAD and D3(BJ), 2 runs (77 atoms): 83 to 87 s each on 4 vCPUs (AMD EPYC).", "search for the step's paths with the learned potential PET-MAD and D3(BJ), 2 runs (77 atoms): 641 to 2,774 s each on 16 vCPUs (AMD EPYC, Intel Xeon).", "a run of the DFT code that needed more memory (77 atoms): 6,505 s on 16 vCPUs (AMD EPYC).", "r²SCAN+rVV10 search for saddles and their ends in the DFT code, with the learned potential PET-MAD choosing the steps (77 atoms): 6,159 s on 32 vCPUs (Intel Xeon).", "relaxations with the learned potential PET-MAD and D3(BJ) (72 atoms): 492 s on 8 vCPUs (AMD EPYC).", "r²SCAN+rVV10 relaxation of a molecule in the DFT code, with the learned potential PET-MAD choosing the steps, 2 runs (5 atoms): 247 to 332 s each on 8 vCPUs (Intel Xeon).", "r²SCAN+rVV10 single point of a molecule in the DFT code, with a search for lower electronic states, 2 runs (5 atoms): 138 to 157 s each on 8 vCPUs (Intel Xeon).", "rev-vdW-DF2 single point of a molecule in the DFT code, with a search for lower electronic states (5 atoms): 51 s on 8 vCPUs (Intel Xeon).", "RPBE single point of a molecule in the DFT code, with a search for lower electronic states (5 atoms): 23 s on 8 vCPUs (Intel Xeon).", "rev-vdW-DF2 single point, with a search for lower electronic states, 2 runs (77 atoms): 506 to 511 s each on 16 vCPUs (AMD EPYC 9755).", "RPBE single point, with a search for lower electronic states, 2 runs (77 atoms): 502 to 610 s each on 16 vCPUs (AMD EPYC 9755, Intel Xeon 6975P-C).", "rev-vdW-DF2 single points on 3 structures in the DFT code, with a search for lower electronic states (77 atoms): 2,074 s on 16 vCPUs (AMD EPYC 9755).", "RPBE single points on 3 structures in the DFT code, with a search for lower electronic states (77 atoms): 1,463 s on 16 vCPUs (Intel Xeon 6975P-C).", "r²SCAN+rVV10 force constants by finite differences in the DFT code, 4 runs (72 to 77 atoms): 1,118 to 7,410 s each on 16 vCPUs (AMD EPYC, AMD EPYC 9755, Intel Xeon, Intel Xeon 6975P-C).", "r²SCAN+rVV10 force constants by finite differences in the DFT code (5 atoms): 349 s on 8 vCPUs (Intel Xeon).", "search for paths from an adatom's other sides with the learned potential PET-MAD and D3(BJ) (77 atoms): 2,196 s on 16 vCPUs (AMD EPYC).", "relaxations with a learned potential, and not DFT (77 atoms): 1 s on one shared H100.", "r²SCAN+rVV10 rough relaxation of a proposed saddle across its mode in the DFT code, with the learned potential PET-MAD choosing the steps, 3 runs (77 atoms): 1,186 to 1,352 s each on 16 vCPUs (AMD EPYC 9755).", "r²SCAN+rVV10 rough relaxation of a proposed minimum in the DFT code, with the learned potential PET-MAD choosing the steps (77 atoms): 1,124 s on 16 vCPUs (AMD EPYC 9755)."]}